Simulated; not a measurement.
{"formula": "TiRhBi", "space_group": "F-43m", "property": "Seebeck coefficient against doping and temperature", "of": {"carriers": "electrons"}, "method": {"name": "Boltzmann equation at a constant relaxation time, on HSE06's bands with spin–orbit coupling", "program": "The DFT code and BoltzTraP2 26.3.1", "known_error": "In our tests on 16 doped crystals with gaps under 1 eV in r²SCAN, it missed 66 measured coefficients by 20 μV/K in the median, and nine in ten by under 70. Our tests had bands that were fitted to HSE06's levels at fewer k-points."}, "notes": ["In an intermetallic compound of a transition metal, HSE06 can make the gap far too wide.", "Each mass is that of one parabolic band with as many electrons and the same conductivity or Seebeck coefficient. Those are of the electrons alone, and count the undoped crystal's own among them.", "While one sign of carrier conducts, the coefficient depends on how the relaxation time changes with energy, and not on its length. The second set of values has scattering in proportion to the density of states, which in doped crystals missed measurements by more, nearly always falling short, and sometimes had the wrong sign.", "Doping only moves the Fermi level in the static crystal's bands, which is crude at 10²¹ per cm³. Phonon drag and polarons are left out, and whether the crystal can be so doped or so heated isn't calculated."], "caution": "Some of these results are doubtful; see the notes after them.", "structure": {"cell": {"a": 6.231}, "sites": [["Ti", "4a", 0, 0, 0], ["Rh", "4c", 0.25, 0.25, 0.25], ["Bi", "4b", 0.5, 0.5, 0.5]], "relaxed_in": "r²SCAN", "starting_structure": "a calculated one from the Open Quantum Materials Database"}, "values": {"net_doping_per_cm3": [1e+18, 1e+19, 1e+20, 1e+21], "seebeck_coefficient_microvolt_per_K": {"300 K": [-712, -514, -317, -136], "600 K": [-797, -599, -401, -209], "900 K": [-492, -642, -450, -255]}, "seebeck_coefficient_with_scattering_by_density_of_states_microvolt_per_K": {"300 K": [-671, -472, -275, -96], "600 K": [-746, -548, -350, -159], "900 K": [16, -576, -397, -203]}, "conductivity_over_relaxation_time_1e18_per_ohm_m_s": {"300 K": [0.011, 0.11, 1.1, 11], "600 K": [0.01, 0.1, 1.0, 10], "900 K": [0.013, 0.096, 0.95, 9.3]}, "undoped_seebeck_coefficient_microvolt_per_K": {"600 K": 431, "900 K": 321}, "undoped_seebeck_coefficient_with_scattering_by_density_of_states_microvolt_per_K": {"600 K": 886, "900 K": 606}, "undoped_conductivity_over_relaxation_time_1e18_per_ohm_m_s": {"600 K": 0.00013, "900 K": 0.011}, "undoped_carriers_of_each_sign_per_cm3": {"600 K": 3600000000000000.0, "900 K": 3.5e+17}, "fermi_level_above_the_conduction_band_bottom_eV": {"300 K": [-0.15, -0.09, -0.03, 0.06], "600 K": [-0.35, -0.24, -0.11, 0.02], "900 K": [-0.57, -0.4, -0.22, -0.03]}, "conductivity_mass_in_electron_masses": {"300 K": [2.6, 2.6, 2.6, 2.5], "600 K": [2.7, 2.7, 2.7, 2.7], "900 K": [3.0, 3.0, 3.0, 3.0]}, "seebeck_mass_in_electron_masses": {"300 K": [5.4, 5.4, 5.4, 5.3], "600 K": [5.3, 5.3, 5.2, 5.2], "900 K": [5.1, 5.1, 5.1, 5.1]}, "highest_power_factor_over_relaxation_time_1e10_W_per_m_K2_s": {"300 K": 21, "600 K": 45, "900 K": 60}, "doping_at_that_power_factor_per_cm3": {"300 K": 1e+21, "600 K": 1e+21, "900 K": 1e+21}, "seebeck_coefficient_at_that_power_factor_microvolt_per_K": {"300 K": -136, "600 K": -209, "900 K": -255}, "gap_of_these_bands_eV": 1.21}, "ground_state": {"method": "r²SCAN", "program": "dft", "energy_above_hull_meV_per_atom": 0, "magnetic_order": "none"}, "notes_on_the_results": {"notes": ["HSE06's levels were calculated at every k-point. A rough fit to them, from r²SCAN's bands, served only to choose the first of those k-points.", "The bands have a gap of 1.21 eV, against a gap of 0.87 eV in r²SCAN with spin–orbit coupling.", "Within 0.3 eV of their bottom, the conduction bands have minima at X (3 valleys) and at X (3 valleys, 0.19 eV higher). Valleys with a barrier of under 15 meV between them count as one. Where two bands cross, the interpolation can make the crossing look like a valley.", "The sums count the calculated bands' states within 1.2 eV of the band edges, with BoltzTraP2's limit on the Fermi function's argument (fd._FD_XMAX) set to 60. For the second set, our script finds the mean squared velocity at each energy in bins of 0.005 meV, on up to eight randomly shifted k-meshes.", "BoltzTraP2 interpolated the bands from 130 k-points that symmetry leaves distinct, and misses further points near the edges by about 2 meV. As a check, the sums were repeated with those further points in the interpolation, with other random shifts. That changes the given tables of Seebeck coefficients and conductivities by 5% or less, with a coefficient's size taken as at least 86 μV/K and at most 500.", "The undoped crystal's own electrons and holes change the coefficient by 10 μV/K or more up to 10¹⁸ per cm³ at 900 K, and the second set's often at heavier doping and lower temperature too. Those values hang on the gap, and on giving electrons and holes the same relaxation time.", "The undoped values hang on the gap, and the coefficient above all on the assumption that electrons and holes have the same relaxation time. At 600 K they hold only for a perfect crystal, since a real one's defects can outnumber so few carriers. At 300 K so few carriers cross the gap that they aren't given.", "The highest power factor is sought among the dopings of 10¹⁷ to 10²¹ per cm³ that give the coefficient the carriers' own sign, and leave the Fermi level within 0.5 eV of the gap. At 300, 600 and 900 K it is still rising at one of those limits.", "The remaining notes are on the crystal's structure and ground state.", "Spin–orbit coupling narrows the gap in r²SCAN little, if at all. In our tests on such compounds of Pb, Bi or Po, that gap was typically 20 to 30% narrower than HSE06's, which may itself be too wide."]}, "run_times": {"this_property": ["r²SCAN+SOC single point with band energies, 7 runs (3 atoms, 7×7×7 k-mesh): from 10 s (bands at 18 k-points) to 30 s (bands at 103 k-points) on 4 vCPUs, summing to 1.9 min.", "Gaussian-process model of a hybrid's correction to the bands, 5 runs: 1 to 4 s each on 4 vCPUs (Intel Xeon), summing to 14 s.", "HSE06+SOC single point with band energies, 4 runs (3 atoms, 5×5×5 k-mesh, light settings): from 18 s (bands at 20 k-points) to 31 s (bands at 28 k-points) on 16 vCPUs (AMD EPYC), summing to 1.8 min.", "HSE06+SOC single point with band energies (3 atoms, 5×5×5 k-mesh, bands at 213 k-points, light settings): 3.9 min on 16 vCPUs (Intel Xeon).", "BoltzTraP2, band interpolation and Boltzmann transport, 2 runs (3 atoms, 16 bands): 43 s (130 irreducible k-points) and 45 s (170 irreducible k-points) on 4 vCPUs (Intel Xeon).", "BoltzTraP2, band interpolation and search for valleys (3 atoms, 16 bands, 130 irreducible k-points): 6 s on 4 vCPUs (Intel Xeon).", "Together these used 1.8 vCPU-hours."]}}